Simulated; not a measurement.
{"property": "XPS core-level shifts at a defect", "host": "zinc-blende InP", "formula": "InP", "space_group": "F-43m", "defect": "Be on a site of In", "symbol": "Be_In(-1)", "charge": -1, "series": ["Core-level shifts of the host's atoms around a guest on a site of In in zinc-blende InP"], "method": "Every value is calculated by DFT, and not measured, in the plane-wave PAW program VASP 6.6.1. The cell has 216 sites, on a lattice from r²SCAN in our DFT code, with one mean-value k-point, a cutoff of 320 eV and the PAW files Be_GW, In and P_GW. The In that gets a hole has In_d instead, whose d shell is in the valence, both with the hole and without, but not in the relaxation or the table of atoms. The start is the lowest state of this charge in an earlier search of many sites, shapes and spins, in r²SCAN and HSE06. Its relaxation is in the meta-GGA r²SCAN, as a closed shell. That state's bonds, charges and core levels are used to choose at most three atoms, within 5.5 Å of the defect. On that structure, r²SCAN, the screened hybrid HSE06 and the GGA PBEsol give each one's binding energy as the difference of two total energies (ΔSCF), without and with a whole core hole. Its electron leaves the cell, the valence electrons relax, and the atoms and the other core electrons are held. The hole has no spin, and there is no spin–orbit coupling. Such an energy holds a constant of the PAW file, so only its shift is given, from a reference in the same supercell. Our own code aligns each cell with the perfect one by its far atoms' core levels, and takes out the potential of a charged defect's images, as Kumagai and Oba's point charges (Phys. Rev. B 89, 195205) in the crystal's calculated static permittivity. Bader charges are from critic2, with the smooth valence density summed in the whole density's basins, so they can differ from all-electron ones. The warm-ups start from neutral atoms' density, which in a charged cell draws a harmless warning from VASP's mixer (BRMIX).", "definitions": "A positive shift is to a higher binding energy. It's that between two peaks of one sample, with one Fermi level, in the limit of few defects. A defect that moves the Fermi level also moves all the peaks together, which isn't counted. A charged defect's own potential is counted, with no screening by free carriers or by a nearby defect of the other sign. The initial-state part is from the Kohn–Sham core level in the ground state, and the screening part is the rest, which is negative where the electrons screen the hole better than at the reference. The final state is the one that an SCF with a closed shell reached, and there are no satellites, widths or intensities. Few atoms lie beside a dilute defect, so a shift doesn't show that its peak could be seen. A small v is a vacancy.", "lab_check": "This method missed its lab check, whose mark was a mean miss of 25%. On 36 shifts of a host's atom with one or two known bonds changed, r²SCAN's mean miss was 0.63 eV, or 56% of the measured shifts' mean size (59% in HSE06 and 52% in PBEsol). Of the 34 that were measured at 0.3 eV or more, it gave 33 the right sign and 1 almost no shift, but it gave the smaller shift of Si–H in silicon the wrong sign. All are lines of O, C, Si, Ge or As, so no metal's line was checked, and none was measured at a lone defect in a bulk crystal. They are of the same bond at a surface, at an interface or in a film, where its strain, screening and charge differ. Our shift was too large in 13 of the 14 where our defect was charged (mostly O–H), and too small in 15 of the 22 where it was neutral. On 6 shifts between two forms of a guest, mostly in heavily doped or implanted samples, r²SCAN's mean miss was 2.55 eV (89%), with every sign right. Most of that miss is from two shifts in SiO₂ between forms of opposite charge, which it made about 2.5 times too large.", "known_error": "In our tests in r²SCAN, a cell about twice as large moved 35 shifts at 16 charged defects by a mean 0.02 eV (1.5% of their mean size) and at most 0.08, and 12 shifts at 6 neutral ones by a mean 0.04 eV (6%) and at most 0.15, at a deep defect in silicon. A cutoff of 600 eV with harder PAW files for the light elements moved 20 shifts by a mean 0.01 eV (0.7%). Like atoms' core levels in the perfect cells differ by up to 0.04 eV, and mostly by under 0.01, so a shift of under 0.1 eV means little. Searching 61 defects again, with three times the random moves, found a lower state at 7 of their 183 stable charges (4%).", "notes": ["Be's own line isn't given, as this defect is the reference for Be's other forms in this crystal.", "With one k-point, atoms that should be alike beside a deep defect in silicon can differ in their places and shifts, and the most shifted of them is the one given. This host's narrow gap probably gives it the same error.", "In our tests on a few gas molecules, the frozen core of this PAW file for P made P 2p shifts about 8% larger than all-electron ΔSCF's in PySCF."], "lines": [{"line": "P 2p", "atom": "P3", "which": "the P whose bonds the defect changes most, or one of several such, which is on or near a site of its own, 2.2 Å from the nearest part of the defect", "neighbours_in_r²SCAN": "1 Be at 2.24 Å and 3 In at 2.56 Å", "Bader_charge_in_r²SCAN_e": -1.03, "against": "the line of P in the perfect crystal", "shift_eV": {"r²SCAN": -0.36, "HSE06": -0.37, "PBEsol": -0.33}, "agreement_between_methods": "The three methods agree on the sign. They span 0.04 eV, or 11% of their mean size.", "parts_in_r²SCAN_eV": {"initial_state": -0.4, "screening": 0.04}, "alignment_and_images_included_in_r²SCAN_eV": -0.21, "reference_sites_in_r²SCAN": [{"neighbours": "4 In at 2.56 Å", "Bader_charge_e": -0.82}]}, {"line": "In 3d", "atom": "In16", "which": "of the In at and around the defect, the one with the largest initial-state shift, which is on or near a site of its own, 4.1 Å from the nearest part of the defect", "neighbours_in_r²SCAN": "4 P at 2.56 to 2.58 Å", "Bader_charge_in_r²SCAN_e": 0.81, "against": "the line of In in the perfect crystal", "shift_eV": {"r²SCAN": -0.27, "HSE06": -0.28, "PBEsol": -0.26}, "agreement_between_methods": "The three methods agree on the sign. They span 0.02 eV, or 7% of their mean size.", "parts_in_r²SCAN_eV": {"initial_state": -0.27, "screening": 0.0}, "alignment_and_images_included_in_r²SCAN_eV": -0.2, "reference_sites_in_r²SCAN": [{"neighbours": "4 P at 2.56 Å", "Bader_charge_e": 0.82}]}], "structure_in_r²SCAN": {"shape": "One Be lies on a 4-fold site of In, with 4 P at 2.24 Å.", "largest_force_eV_per_Å": 0.02, "triplet_above_the_closed_shell_at_this_structure_and_k_point_eV": 1.69, "nearest_and_most_shifted_atoms": {"columns": "atom, x, y and z (Å from the defect's middle), Bader charge (e), and initial-state shift (eV; In 3d and P 2p) from its own site in the perfect crystal, or for one of the defect's own atoms from its reference. The initial-state shifts of In are rough here, with the d shell frozen, which has moved them by up to 0.6 eV, or more than their size", "rows": ["Be1 0.000 0.000 0.000 +1.57 –", "P2 -1.301 -1.292 1.292 -1.03 -0.40", "P3 1.293 1.301 1.292 -1.03 -0.40", "P4 1.292 -1.292 -1.301 -1.03 -0.40", "P5 -1.296 1.296 -1.296 -1.02 -0.40", "In6 2.866 -2.867 -0.034 +0.81 -0.24", "In7 2.867 0.033 2.866 +0.81 -0.24", "In8 -0.032 -2.867 2.866 +0.81 -0.24", "In9 -2.873 -0.024 2.866 +0.81 -0.24", "In10 0.024 2.873 2.867 +0.81 -0.24", "In11 -2.873 -2.867 0.023 +0.81 -0.24", "In12 2.867 2.873 0.023 +0.81 -0.24", "In13 2.867 -0.024 -2.874 +0.81 -0.24", "In14 0.024 -2.867 -2.874 +0.81 -0.24", "In15 -0.031 2.871 -2.872 +0.81 -0.24", "In16 -2.872 0.031 -2.872 +0.81 -0.24", "P17 1.469 -1.469 4.409 -0.83 -0.26", "P18 4.409 -1.469 1.468 -0.83 -0.26", "P19 1.469 -4.410 1.468 -0.83 -0.26", "P20 -1.476 4.417 1.469 -0.83 -0.26"]}, "primitive_cell_Å": ["2.9534 -2.9534 0.0000", "-2.9534 0.0000 -2.9533", "2.9534 2.9534 0.0000"], "supercell_matrix": [[-3, -6, -3], [-3, 0, 3], [-3, 0, -3]], "nearest_image_Å": 17.7}, "run_times": ["r²SCAN relaxation in VASP, with core levels and a triplet's single point (216 atoms): 1,553 s on 16 vCPUs (AMD EPYC).", "r²SCAN relaxation of the perfect cell in VASP, with core levels (216 atoms): 286 s on 16 vCPUs (Intel Xeon).", "r²SCAN single point in VASP, and its Bader charges in critic2, 2 runs (216 atoms): 446 to 502 s each on 16 vCPUs (AMD EPYC, Intel Xeon).", "r²SCAN single points without a core hole and with each, in VASP, from a semilocal warm-up, 4 runs (216 atoms): 763 to 1,060 s each on 16 vCPUs (AMD EPYC, Intel Xeon).", "HSE06 single point without a core hole, in VASP, from a semilocal warm-up, 4 runs (216 atoms): 1,993 to 3,009 s each on 16 vCPUs (AMD EPYC, Intel Xeon).", "HSE06 single point with a core hole, in VASP, from a semilocal warm-up, 4 runs (216 atoms): 1,516 to 2,738 s each on 16 vCPUs (AMD EPYC, Intel Xeon).", "PBEsol single points without a core hole and with each, in VASP, from a semilocal warm-up, 4 runs (216 atoms): 291 to 910 s each on 16 vCPUs (AMD EPYC, Intel Xeon).", "PBEsol single point without a core hole, in VASP, from a semilocal warm-up (216 atoms): 126 s on 16 vCPUs (Intel Xeon)."]}